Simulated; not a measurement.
{"formula": "PbSe2", "space_group": "I4/mcm", "property": "surface energy and work function", "of": {"face": "(1 1 0)", "termination": "half a plane of Pb, with Se at 1.09 Å beneath it as cut"}, "method": {"name": "r²SCAN+rVV10 on a slab", "program": "dft", "known_error": "In our r²SCAN tests, work functions were 0.2 eV too low on average and up to 0.7 (37 faces of 16 crystals), and five elements' mean surface energies within 21% of measurement; compounds' are untested."}, "notes": ["The surface stress is rough: in our test on one face of a metal, it went from 0.8 to 1.9 N/m with the mesh and the thickness.", "The cut leaves half of one plane on each side, and a face that ends in a whole plane can have very different values.", "The cut breaks 22.7 Pb–Se (3.18 Å) bonds per nm², for the two new faces together.", "The slab is bare and stoichiometric. A learned potential (PET-OMat) chose its cut and starting positions, from which r²SCAN+rVV10 relaxed it. A reconstruction may have been missed, and no other thickness was tried.", "The values leave out spin–orbit coupling."], "caution": "Some of these results are doubtful; see the notes after them.", "values": {"surface_energy_J_per_m2": 0.46, "work_function_eV": null, "tensile_surface_stress_averaged_over_directions_N_per_m": 0.2, "outer_atoms_move_out_from_slab_middle_A": {"Pb": -0.39}}, "structure": {"cell": {"a": 6.445, "c": 7.728}, "sites": [["Pb", "4a", 0, 0, 0.25], ["Se", "8h", 0.1303, 0.6303, 0]], "relaxed_in": "r²SCAN+rVV10", "starting_structure": "a calculated one from the Materials Project", "slab": {"atoms": 48, "thickness_A": 18.2, "surface_cell": {"a": 7.73, "b": 9.11, "gamma": 90.0}}}, "ground_state": {"method": "r²SCAN+rVV10", "program": "dft", "energy_above_hull_meV_per_atom": 31, "magnetic_order": "none"}, "notes_on_the_results": {"notes": ["The crystal has next to no gap, but the slab has one of 0.39 eV, and its Fermi level is taken at the middle of that. So its levels are unreliable, and aren't given as values.", "The remaining notes are on the crystal's structure and ground state.", "The ground state's bands, in r²SCAN+rVV10, touch or overlap only slightly, and that functional can close a real gap."]}, "run_times": {"this_property": ["The learned potential PET-OMat, first guess at the structure, which DFT may not use (6 atoms): 7 s on 4 vCPUs (Intel Xeon).", "The learned potential PET-OMat, screening and relaxations of candidate slabs, 3 runs (at most 128 atoms): from 60 s (1 face) to 3.0 min (13 faces) on 16 vCPUs, summing to 5.2 min.", "r²SCAN+rVV10 relaxation in a fixed cell, 4 runs (cell with vacuum): from 2.9 min (30 atoms, 28 k-points, 4 steps) to 27 min (30 atoms, 28 k-points, 17 steps) on 16 vCPUs, summing to 50 min.", "r²SCAN+rVV10 single point, 6 runs: from 34 s (12 atoms, 630 k-points) to 4.2 min (36 atoms, 54 k-points, cell with vacuum) on 16 vCPUs (AMD EPYC), summing to 13 min.", "r²SCAN+rVV10 single point (6 atoms, 1,320 k-points): 74 s on 4 vCPUs (AMD EPYC).", "r²SCAN+rVV10 single point with band energies, 3 runs (cell with vacuum): from 4.7 min (48 atoms, 42 k-points, bands at 14 k-points) to 5.7 min (36 atoms, 54 k-points, bands at 14 k-points) on 16 vCPUs, summing to 16 min.", "Together these used 22 vCPU-hours.", "These runs were for 4 cuts of its faces together."]}}